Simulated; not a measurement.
{"title": "Si₂H₆(g) → Si₂H₅* + H*, at the two atoms of the upper terrace's last dimer (bare Si and bare Si) on otherwise H-covered Si(001)-2×1 with rebonded SB steps", "sort": "dissociative adsorption", "process": "epitaxy on Si from the vapour, or its doping, pretreatment or contamination", "equation": "Si₂H₆(g) → Si₂H₅* + H*", "surface": "H-covered Si(001)-2×1 with rebonded SB steps: a strip of the top layer, three dimers long, that repeats every eight surface spacings. The steps cross its dimer rows, and the lower terrace's first atoms are bonded to their edges. Each dangling bond bears H, except at the reacting site. The site is the two atoms of the upper terrace's last dimer (Si and Si), which are bare. What it costs to uncover a site isn't counted. In the equation, * marks a group on the surface.", "molecules": ["disilane"], "series": [{"series": "dissociative adsorption, as the site changes (reaction: Si₂H₆(g) → Si₂H₅* + H*; crystal: Si; face: (001)-2×1 with rebonded SB steps; cover of the other sites: H)", "what_changes": "the site", "here": "at the two atoms of the upper terrace's last dimer (bare Si and bare Si)"}, {"series": "dissociative adsorption, as the reaction changes (crystal: Si; face: (001)-2×1 with rebonded SB steps; cover of the other sites: H; at the two atoms of the upper terrace's last dimer (bare Si and bare Si))", "what_changes": "the reaction", "here": "Si₂H₆(g) → Si₂H₅* + H*"}, {"series": "dissociative adsorption, as the cover of the other sites changes (reaction: Si₂H₆(g) → Si₂H₅* + H*; crystal: Si; face: (001)-2×1 with rebonded SB steps; at the two atoms of the upper terrace's last dimer (bare Si and bare Si))", "what_changes": "the cover of the other sites", "here": "H"}], "method": {"slab": "The slab has 7 atomic layers, and was built at the bulk's r²SCAN+rVV10 lattice constants. Its lowest two layers are held, as is the underside's ending of H. The top's reconstruction and cover were chosen, and weren't tested against others. For this record DFT relaxed all but the 128 held atoms of the slab's 294 (Si₂₀₄H₉₀), in a periodic cell of 15.37 by 30.75 Å at 90° (4.73 nm²) that is 27.5 Å high.", "dft": "Plane-wave PAW DFT in our DFT code, with a cutoff of 510 eV (around which the plane waves fade out), the single k-point (0.25, 0.25), Gaussian smearing of 0.02 eV and a dipole correction. Each gas is one molecule in a box, at the same cutoff. Structures were converged on r²SCAN+rVV10's own forces, to 0.03 eV/Å unless a doubt says otherwise, by our optimiser, in which a learned potential only chooses the next point. Each energy is then a single point with a search for lower electronic states, magnetic ones included. The values in HSE06-D3(BJ), rev-vdW-DF2 and RPBE are such single points on r²SCAN+rVV10's structures, and not those methods' own minima or saddles. RPBE has no dispersion term, so can put a state that dispersion binds, as it does a large adsorbed molecule, far too high.", "search": "Paths were searched with the potential PET-MAD (PET-MAD-S 1.6, learned from r²SCAN without spin), with D3(BJ) added. From 2 choices of reacting atoms it relaxed 112 poses with the bonds half made, tried to climb from 20 of them to saddles, and drove the bonds from 10 other starts, and found 6 paths, repeats included. 4 of the lowest paths were then tried in DFT. The record gives one that runs downhill from the gas if there is one, and otherwise the lowest, preferring those without side reactions. Each saddle has a negative curvature in DFT, and was followed down on both sides. A lower path, or another reaction altogether, may exist. Any barrier between the gas and the path's start wasn't searched for in DFT.", "clusters": "A value “on a cluster” is the slab's in HSE06-D3(BJ), plus the named method's less HSE06-D3(BJ)'s on H18Si11, which is cut from each structure around the reacting atoms, with H on its 12 cut bonds. A gas is its own cluster. Those runs are our DFT code's, all-electron and scalar-relativistic, with the functionals in x2c-TZVPPall with added diffuse functions, and with no counterpoise correction. CCSD(T) is on restricted Hartree–Fock orbitals, with a frozen core and frozen natural orbitals, in x2c-TZVPPall, and MP2 adds the step to x2c-QZVPPall with diffuse functions, without extrapolating. Whatever the cluster leaves out, such as most of a molecule's binding by dispersion, stays the hybrid's. As a test of the cut, the change from r²SCAN+rVV10 to HSE06-D3(BJ) in the reaction energy differs by 0.05 eV between cluster and slab, or 2% of that value.", "zero_point_terms": "They are harmonic, from the vibrations of 14 atoms at and around the reacting bonds, with all the others held. Each is for r²SCAN+rVV10's own states, and needn't suit a method whose value is between others."}, "known_errors": ["This sort of step missed our check against measurements. Against 3 measured activation energies of hydrides' and HCl's sticking on Si(001) and Ge(001), with zero-point terms added and the lowest of our mechanisms for each, r²SCAN+rVV10 was off by 0.33 eV on average (98% of their mean size), and too low in each. On the same structures the error was 0.26 eV (77%) in HSE06-D3(BJ), 0.21 eV (62%) in rev-vdW-DF2, 0.19 eV (57%) in RPBE. An apparent activation energy of sticking is only a rough measure of the saddle's energy from the gas.", "In 94 random steps of this kind, a second search with two to four times the tries found a path more than 0.1 eV lower, or one with no barrier, in 6, where barriers averaged 1.0 eV. Six slower ones hadn't ended, and neither search can find a mechanism that wasn't among its routes.", "On our structures, mostly of non-metals, VASP's single points repeated 133 of r²SCAN+rVV10's barriers to 0.008 eV on average (1% of their mean size), and 159 reaction energies to 0.012 eV (1%). A finer k-mesh moved such values by under 0.01 eV on average (under 1%), and by 0.17 eV at most.", "Energies are electronic ones, extrapolated to no smearing, with no zero-point, thermal or entropy terms and no spin–orbit coupling. They hold for this slab and coverage, and the slab's size wasn't varied for this case."], "doubts": ["Some of these results are doubtful; see the notes after them."], "reacting_bonds": {"site_and_mechanism": "Si₂H₅ goes to a surface Si atom and H to the other", "bonds_to_form": ["Si296–Si4", "H297–Si3"], "bonds_to_break": ["Si296–H297"]}, "outcome": "One saddle was found on the path.", "values": [{"quantity": "barrier", "definition": "The energy of the saddle less that of the adsorbed complex. The path itself starts 0.04 eV above the latter, and no barrier between those two was calculated. In RPBE, another of the path's saddles or minima gives a larger value, which is the one given.", "eV": {"r²SCAN+rVV10": 0.12, "CCSD(T) on a cluster": null, "HSE06-D3(BJ)": 0.14, "rev-vdW-DF2": 0.17, "RPBE": 0.09, "ωB97M-V on a cluster": null}, "agreement": "The slab's 3 methods with dispersion span 0.05 eV, or 42% of r²SCAN+rVV10's value.", "zero_point_term_to_add_eV": {"r²SCAN+rVV10": 0.0}}, {"quantity": "saddle's energy from the gas", "definition": "The energy of the saddle less that of the reactants apart. It's negative where the saddle lies below the gas's level.", "eV": {"r²SCAN+rVV10": -0.24, "CCSD(T) on a cluster": -0.07, "HSE06-D3(BJ)": -0.41, "rev-vdW-DF2": -0.2, "RPBE": 0.23, "ωB97M-V on a cluster": -0.27}, "agreement": "The slab's 3 methods with dispersion agree on the sign, and span 0.21 eV, or 87% of r²SCAN+rVV10's value. RPBE, without dispersion, has the opposite sign to r²SCAN+rVV10.", "zero_point_term_to_add_eV": {"r²SCAN+rVV10": 0.01}}, {"quantity": "reverse barrier", "definition": "The energy of the saddle less that of the path's end.", "eV": {"r²SCAN+rVV10": 2.14, "CCSD(T) on a cluster": 2.3, "HSE06-D3(BJ)": 2.13, "rev-vdW-DF2": 2.01, "RPBE": 1.9, "ωB97M-V on a cluster": 2.25}, "agreement": "The slab's 3 methods with dispersion span 0.13 eV, or 6% of r²SCAN+rVV10's value.", "zero_point_term_to_add_eV": {"r²SCAN+rVV10": -0.03}}, {"quantity": "largest rise", "definition": "Each method's own largest rise from one state to a later one, between the reactants and the products, among the states that it calculated. In r²SCAN+rVV10 it's from the adsorbed complex to the saddle.", "eV": {"r²SCAN+rVV10": 0.12, "CCSD(T) on a cluster": null, "HSE06-D3(BJ)": 0.14, "rev-vdW-DF2": 0.17, "RPBE": 0.31, "ωB97M-V on a cluster": null}, "agreement": "The slab's 3 methods with dispersion span 0.05 eV, or 42% of r²SCAN+rVV10's value.", "zero_point_term_to_add_eV": {"r²SCAN+rVV10": 0.0}}, {"quantity": "adsorption energy", "definition": "The energy of the adsorbed complex less that of the reactants apart. It's negative where the gas binds, before it reacts. Only places near the reacting sites were searched.", "eV": {"r²SCAN+rVV10": -0.36, "CCSD(T) on a cluster": null, "HSE06-D3(BJ)": -0.55, "rev-vdW-DF2": -0.37, "RPBE": 0.31, "ωB97M-V on a cluster": null}, "agreement": "The slab's 3 methods with dispersion agree on the sign, and span 0.19 eV, or 53% of r²SCAN+rVV10's value. RPBE, without dispersion, has the opposite sign to r²SCAN+rVV10.", "zero_point_term_to_add_eV": {"r²SCAN+rVV10": 0.02}}, {"quantity": "reaction energy", "definition": "The energy of the path's end less that of the reactants apart. It's negative where the step releases energy. The product is the minimum in which this path ends, and may not be the lowest.", "eV": {"r²SCAN+rVV10": -2.38, "CCSD(T) on a cluster": -2.37, "HSE06-D3(BJ)": -2.54, "rev-vdW-DF2": -2.21, "RPBE": -1.67, "ωB97M-V on a cluster": -2.52}, "agreement": "The slab's 3 methods with dispersion agree on the sign, and span 0.33 eV, or 14% of r²SCAN+rVV10's value. RPBE, without dispersion, has the same sign as r²SCAN+rVV10.", "zero_point_term_to_add_eV": {"r²SCAN+rVV10": 0.05}}], "rate_constants": {"about": "log₁₀ of rates in s⁻¹ over one saddle at one site, by harmonic transition-state theory. Each takes its method's energies, and r²SCAN+rVV10's quantum vibrations of the atoms that the zero-point terms cover, with those under 50 cm⁻¹ raised to that. The spread is that of the methods with dispersion. It isn't the whole error, since tunnelling, other paths, anharmonic motion and the other atoms' entropy are left out. None is given where a barrier is too low for the theory, or from a molecule that the method binds by under 3kT. They haven't been checked against measurements, and aren't rates of growth or etching.", "tables": [{"of": "From the gas over the saddle. It's for a free site and an ideal gas at 1 Torr, and holds while adsorbed molecules mostly desorb again. None is given where they would mostly fill the site.", "rates": [{"celsius": 400, "log10_per_second": {"r²SCAN+rVV10": 2.8, "CCSD(T) on a cluster": 1.5, "HSE06-D3(BJ)": 4.0, "rev-vdW-DF2": 2.5, "RPBE": -0.8, "ωB97M-V on a cluster": 3.0}, "spread_in_decades": 2.5}, {"celsius": 600, "log10_per_second": {"r²SCAN+rVV10": 2.5, "CCSD(T) on a cluster": 1.5, "HSE06-D3(BJ)": 3.5, "rev-vdW-DF2": 2.3, "RPBE": -0.2, "ωB97M-V on a cluster": 2.7}, "spread_in_decades": 2.0}, {"celsius": 800, "log10_per_second": {"r²SCAN+rVV10": 2.4, "CCSD(T) on a cluster": 1.6, "HSE06-D3(BJ)": 3.2, "rev-vdW-DF2": 2.2, "RPBE": 0.2, "ωB97M-V on a cluster": 2.5}, "spread_in_decades": 1.6}, {"celsius": 1000, "log10_per_second": {"r²SCAN+rVV10": 2.3, "CCSD(T) on a cluster": 1.7, "HSE06-D3(BJ)": 3.0, "rev-vdW-DF2": 2.2, "RPBE": 0.5, "ωB97M-V on a cluster": 2.5}, "spread_in_decades": 1.3}]}, {"of": "From the adsorbed complex over the saddle. The molecule can desorb instead, so this doesn't rank gases by how readily they react. In RPBE another saddle or minimum gives a larger rise, so there the step is probably slower.", "rates": [{"celsius": 400, "log10_per_second": {"r²SCAN+rVV10": 10.3, "HSE06-D3(BJ)": 10.1, "rev-vdW-DF2": 9.9, "RPBE": null}, "spread_in_decades": 0.4}, {"celsius": 600, "log10_per_second": {"r²SCAN+rVV10": 10.5, "HSE06-D3(BJ)": 10.3, "rev-vdW-DF2": 10.2, "RPBE": null}, "spread_in_decades": 0.3}, {"celsius": 800, "log10_per_second": {"r²SCAN+rVV10": 10.6, "HSE06-D3(BJ)": 10.5, "rev-vdW-DF2": 10.3, "RPBE": null}, "spread_in_decades": 0.3}, {"celsius": 1000, "log10_per_second": {"r²SCAN+rVV10": 10.6, "HSE06-D3(BJ)": 10.6, "rev-vdW-DF2": 10.5, "RPBE": null}, "spread_in_decades": 0.1}]}, {"of": "Backwards from the path's end over the saddle.", "rates": [{"celsius": 400, "log10_per_second": {"r²SCAN+rVV10": -3.2, "CCSD(T) on a cluster": -4.4, "HSE06-D3(BJ)": -3.1, "rev-vdW-DF2": -2.2, "RPBE": -1.4, "ωB97M-V on a cluster": -4.0}, "spread_in_decades": 2.2}, {"celsius": 600, "log10_per_second": {"r²SCAN+rVV10": 0.5, "CCSD(T) on a cluster": -0.5, "HSE06-D3(BJ)": 0.5, "rev-vdW-DF2": 1.2, "RPBE": 1.9, "ωB97M-V on a cluster": -0.2}, "spread_in_decades": 1.7}, {"celsius": 800, "log10_per_second": {"r²SCAN+rVV10": 2.7, "CCSD(T) on a cluster": 2.0, "HSE06-D3(BJ)": 2.8, "rev-vdW-DF2": 3.4, "RPBE": 3.9, "ωB97M-V on a cluster": 2.2}, "spread_in_decades": 1.4}, {"celsius": 1000, "log10_per_second": {"r²SCAN+rVV10": 4.3, "CCSD(T) on a cluster": 3.7, "HSE06-D3(BJ)": 4.3, "rev-vdW-DF2": 4.8, "RPBE": 5.3, "ωB97M-V on a cluster": 3.9}, "spread_in_decades": 1.1}]}]}, "notes": ["CCSD(T) on a cluster gave no energy for the adsorbed complex. A closed shell or a doublet on the cluster can't stand for the slab's spin.", "ωB97M-V on a cluster gave no energy for the adsorbed complex. A closed shell or a doublet on the cluster can't stand for the slab's spin."], "states": {"about": "All of these are r²SCAN+rVV10's, unless a key names another method. An atom's number is its place in the cell, and a bonded neighbour is any atom within about 1.3 times the sum of the covalent radii, which at a saddle can be a mere contact. Energies count from the surface before the step, with any arriving gas far away. An imaginary wavenumber is from DFT's curvature along a direction that the optimiser's model gave, so its size is a lower limit. Stiff vibrations are the harmonic ones above 1300 cm⁻¹, of the atoms around the reacting bonds alone. Bader's charges are left out where their basins were doubtful, and on a slab with covalent bonds between like atoms, where their signs can mislead. Löwdin's are on another scale, and are too positive by the electrons that their orbitals miss, as their mean shows. Atoms' moments are Hirshfeld's. A slab's gap and edges are those of the whole thin slab at its k-points, surface states and underside included, so they aren't the material's own. Those points omit Γ, so they can overstate even the slab's gap, and serve only to compare states. Where a molecule has no bound empty level, its LUMO is a state of its box. The dipole is the whole cell's, and is positive where its positive end is on top.", "in_order": [{"state": "the surface before the step", "is": "a minimum", "bonded_neighbours_Å": {"Si3": "Si4 2.25, Si27 2.40, Si31 2.41", "Si4": "Si3 2.25, Si32 2.42, Si28 2.43"}, "loewdin_charges_e": {"Si3": 0.1, "Si4": -0.06, "mean of all atoms": 0.04}, "moments_muB": {"cell": 0.0, "Si4": -0.17, "Si3": 0.15}, "gap_eV": {"r²SCAN+rVV10": 0.88, "HSE06-D3(BJ)": 1.2}, "band_edges_from_the_vacuum_eV": {"r²SCAN+rVV10": {"highest_filled": -4.82, "lowest_empty": -3.94}, "HSE06-D3(BJ)": {"highest_filled": -4.94, "lowest_empty": -3.75}}, "dipole_e_Å": 0.43}, {"state": "the arriving gas", "is": "a molecule of Si₂H₆", "lengths_Å": {"Si296–H297": 1.48}, "stiff_vibrations_per_cm": [2209, 2214, 2215, 2216, 2224, 2225], "bonded_neighbours_Å": {"Si296": "H299 1.48, H298 1.48, H297 1.48, Si295 2.34", "H297": "Si296 1.48"}, "loewdin_charges_e": {"Si296": 0.4, "H297": -0.07, "mean of all atoms": 0.05}, "homo_lumo_gap_eV": {"r²SCAN+rVV10": 7.19, "HSE06-D3(BJ)": 7.45}}, {"state": "the adsorbed complex", "is": "a minimum off the path, the lowest that was found with the gas whole, which may lie at another site", "energy_eV": -0.36, "lengths_Å": {"Si296–H297": 1.49, "Si295–Si4": 3.67, "Si296–Si4": 3.67}, "stiff_vibrations_per_cm": [2182, 2187, 2191, 2196, 2210, 2217], "bonded_neighbours_Å": {"Si4": "Si3 2.26, Si28 2.42, Si32 2.42", "Si295": "H301 1.48, H300 1.49, H302 1.49, Si296 2.35", "Si296": "H298 1.48, H299 1.49, H297 1.49, Si295 2.35", "H297": "Si296 1.49"}, "loewdin_charges_e": {"Si4": -0.05, "Si295": 0.37, "Si296": 0.37, "H297": -0.07, "mean of all atoms": 0.04}, "moments_muB": {"cell": 0.0, "Si3": 0.23, "Si4": -0.22}, "gap_eV": {"r²SCAN+rVV10": 0.88, "HSE06-D3(BJ)": 1.17}, "dipole_e_Å": 0.41}, {"state": "the path's start", "is": "a minimum", "energy_eV": -0.32, "lengths_Å": {"Si296–Si4": 3.51, "H297–Si3": 1.79, "Si296–H297": 1.56}, "stiff_vibrations_per_cm": [1781, 2170, 2184, 2236, 2248, 2256], "bonded_neighbours_Å": {"Si3": "H297 1.79, Si4 2.36, Si27 2.42, Si31 2.45", "Si4": "Si3 2.36, Si28 2.47, Si32 2.47", "Si296": "H298 1.48, H299 1.49, H297 1.56, Si295 2.34", "H297": "Si296 1.56, Si3 1.79"}, "loewdin_charges_e": {"Si3": 0.24, "Si4": -0.21, "Si296": 0.49, "H297": -0.07, "mean of all atoms": 0.04}, "gap_eV": {"r²SCAN+rVV10": 0.98, "HSE06-D3(BJ)": 1.36}, "dipole_e_Å": 0.76}, {"state": "the saddle", "is": "a saddle", "energy_eV": -0.24, "lengths_Å": {"Si296–Si4": 2.92, "H297–Si3": 1.62, "Si296–H297": 1.68}, "angles_deg": {"H297–Si296–Si4": 79, "Si296–H297–Si3": 115}, "imaginary_wavenumber_per_cm": 106, "stiff_vibrations_per_cm": [1648, 2085, 2167, 2213, 2228, 2240], "bonded_neighbours_Å": {"Si3": "H297 1.62, Si4 2.38, Si27 2.43, Si31 2.47, Si296 2.79", "Si4": "Si3 2.38, Si28 2.47, Si32 2.48, Si296 2.92", "Si296": "H298 1.48, H299 1.51, H297 1.68, Si295 2.32, Si3 2.79, Si4 2.92", "H297": "Si3 1.62, Si296 1.68"}, "loewdin_charges_e": {"Si3": 0.23, "Si4": -0.19, "Si296": 0.48, "H297": -0.05, "mean of all atoms": 0.04}, "gap_eV": {"r²SCAN+rVV10": 1.0, "HSE06-D3(BJ)": 1.39}, "dipole_e_Å": 0.61}, {"state": "the path's end", "is": "a minimum", "energy_eV": -2.38, "lengths_Å": {"Si296–Si4": 2.36, "H297–Si3": 1.49, "Si296–H297": 3.91}, "stiff_vibrations_per_cm": [2150, 2179, 2191, 2195, 2210, 2221], "bonded_neighbours_Å": {"Si3": "H297 1.49, Si4 2.42, Si27 2.44, Si31 2.46", "Si4": "Si296 2.36, Si3 2.42, Si28 2.44, Si32 2.46", "Si296": "H299 1.49, H298 1.49, Si295 2.34, Si4 2.36", "H297": "Si3 1.49"}, "loewdin_charges_e": {"Si3": 0.17, "Si4": 0.02, "Si296": 0.25, "H297": -0.04, "mean of all atoms": 0.04}, "gap_eV": {"r²SCAN+rVV10": 1.41, "HSE06-D3(BJ)": 1.85}, "dipole_e_Å": 0.48}]}, "structures": {"about": "Positions in Å of the reacting groups and the atoms that hold them, with the vacuum along +z. The slab is periodic in its plane, so two bonded atoms may be printed a cell apart. The minima and saddles are r²SCAN+rVV10's.", "the path's start": "Si3 8.63 15.07 14.59; Si4 10.93 15.06 15.11; Si27 7.74 13.08 13.54; Si28 11.46 13.17 13.60; Si31 7.81 17.24 13.79; Si32 11.41 17.13 13.84; Si295 9.90 16.21 18.37; Si296 8.42 14.61 17.52; H297 7.82 15.17 16.19; H298 8.95 13.27 17.21; H299 7.16 14.47 18.30; H300 11.23 15.62 18.65; H301 9.98 17.34 17.42; H302 9.31 16.71 19.65", "the saddle": "Si3 8.57 15.07 14.65; Si4 10.91 15.06 15.06; Si27 7.74 13.07 13.54; Si28 11.47 13.15 13.59; Si31 7.80 17.25 13.79; Si32 11.42 17.15 13.83; Si295 10.59 16.07 18.37; Si296 9.16 14.56 17.34; H297 8.05 15.09 16.19; H298 9.59 13.17 17.08; H299 7.90 14.42 18.15; H300 11.96 15.51 18.31; H301 10.52 17.35 17.63; H302 10.21 16.33 19.79", "the path's end": "Si3 8.41 15.07 14.91; Si4 10.84 15.06 14.91; Si27 7.75 13.13 13.57; Si28 11.46 13.14 13.54; Si31 7.81 17.18 13.81; Si32 11.42 17.18 13.81; Si295 13.09 16.74 17.62; Si296 11.76 14.89 17.08; H297 7.92 15.06 16.32; H298 12.61 13.66 17.10; H299 10.70 14.71 18.11; H300 14.21 16.35 18.51; H301 13.66 17.32 16.37; H302 12.28 17.78 18.30"}, "notes_on_the_results": {"doubts": ["In at least one state a bare dimer is flat, with opposed spins, where the clean face's are buckled. "]}, "run_times": ["relaxations with the learned potential PET-MAD and D3(BJ) (294 atoms): 118 s on 8 vCPUs (AMD EPYC).", "search for the step's paths with the learned potential PET-MAD and D3(BJ) (302 atoms): 4,933 s on 16 vCPUs (Intel Xeon).", "r²SCAN+rVV10 relaxation in our DFT code, with the learned potential PET-MAD choosing the steps, 2 runs (294 atoms): 269 to 289 s each on 16 vCPUs (AMD EPYC).", "a run of our DFT code that needed more memory, 2 runs (294 atoms): 189 to 265 s each on 16 vCPUs (AMD EPYC).", "r²SCAN+rVV10 single point in our DFT code, with a search for lower electronic states, 8 runs (294 to 302 atoms): 258 to 1,136 s each on 32 vCPUs (AMD EPYC, Intel Xeon).", "r²SCAN+rVV10 relaxation of a molecule in our DFT code, with the learned potential PET-MAD choosing the steps (8 atoms): 16 s on 8 vCPUs (AMD EPYC).", "r²SCAN+rVV10 single point of a molecule in our DFT code, with a search for lower electronic states (8 atoms): 25 s on 8 vCPUs (AMD EPYC).", "r²SCAN+rVV10 search for saddles and their ends in our DFT code, with the learned potential PET-MAD choosing the steps (302 atoms): 5,669 s on 32 vCPUs (AMD EPYC).", "r²SCAN+rVV10 relaxation in our DFT code, with the learned potential PET-MAD choosing the steps, 3 runs (302 atoms): 318 to 1,515 s each on 32 vCPUs (AMD EPYC).", "rev-vdW-DF2 single point of a molecule in our DFT code, with a search for lower electronic states (8 atoms): 11 s on 8 vCPUs (AMD EPYC).", "RPBE single point of a molecule in our DFT code, with a search for lower electronic states (8 atoms): 6 s on 8 vCPUs (AMD EPYC).", "HSE06-D3(BJ) single point of a molecule in our DFT code, with a search for lower electronic states (8 atoms): 13 s on 8 vCPUs (AMD EPYC).", "rev-vdW-DF2 single point in our DFT code, with a search for lower electronic states (294 atoms): 300 s on 32 vCPUs (AMD EPYC).", "RPBE single point in our DFT code, with a search for lower electronic states (294 atoms): 329 s on 32 vCPUs (AMD EPYC).", "HSE06-D3(BJ) single point in our DFT code, with a search for lower electronic states (294 atoms): 73 s on one H200.", "rev-vdW-DF2 single points on 4 structures in our DFT code, with a search for lower electronic states (302 atoms): 1,207 s on 32 vCPUs (Intel Xeon).", "RPBE single points on 4 structures in our DFT code, with a search for lower electronic states (302 atoms): 623 s on 32 vCPUs (AMD EPYC).", "HSE06-D3(BJ) single points on 4 structures in our DFT code, with a search for lower electronic states (302 atoms): 258 s on one H100.", "r²SCAN+rVV10 force constants by finite differences in our DFT code (302 atoms): 22,403 s on 32 vCPUs (AMD EPYC).", "r²SCAN+rVV10 force constants by finite differences in our DFT code, 4 runs (294 to 302 atoms): 1,697 to 5,543 s each on 16 vCPUs (AMD EPYC, Intel Xeon).", "r²SCAN+rVV10 force constants by finite differences in our DFT code (8 atoms): 80 s on 8 vCPUs (AMD EPYC).", "single points of a molecule or a capped cluster in HSE06-D3(BJ), ωB97M-V, r²SCAN+rVV10, in a triple-zeta basis, in our DFT code, 5 runs (8 to 29 atoms): 5 to 50 s each on 8 vCPUs (AMD EPYC, AMD EPYC 9755).", "CCSD(T) of a molecule or a capped cluster in a triple-zeta basis, with MP2 in a quadruple-zeta one, in our DFT code, 4 runs (21 to 29 atoms): 79 to 471 s each on 32 vCPUs (AMD EPYC, Intel Xeon, Intel Xeon 6975P-C).", "CCSD(T) of a molecule or a capped cluster in a triple-zeta basis, with MP2 in a quadruple-zeta one, in our DFT code (8 atoms): 6 s on 8 vCPUs (AMD EPYC)."]}